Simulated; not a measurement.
{"formula": "Sc4InAl3", "space_group": "Pmma", "property": "electric field gradients and quadrupole couplings", "method": {"name": "r²SCAN", "program": "dft", "known_error": "In our tests on 74 crystals, none a known magnet or with a U, 83 quadrupole couplings lay typically 10% from the measured ones, but small ones can be far off, and in four salts with nearly degenerate d orbitals Fe's Mössbauer splittings were mostly 1.6 to 3 times too large."}, "notes": ["The gradients are for atoms at rest. Vzz is the tensor's principal value of largest size. A coupling is the size of eQVzz/h, for the isotope's tabulated quadrupole moment Q (Stone, IAEA, INDC(NDS)-0833, 2021). A site's number counts its element's sites in the structure's order.", "Spin–orbit coupling is left out, which can move the gradients at and beside In. In our tests it moved some heavy elements' by next to nothing, and Bi's in Bi₂Se₃ by over half.", "The gradients are those of the magnetic state, whose order, uneven filling of the orbitals or slight distortion can give a site a gradient or an asymmetry that the structure's symmetry forbids. Where it makes a site's atoms differ, the largest is given. An NQR line leaves out the hyperfine field of that order, which would split it."], "caution": "Some of these results are doubtful; see the notes after them.", "values": {"sites": {"Sc1": {"Vzz_1e21_V_per_m2": -1.06, "asymmetry": 0.77, "isotope": "45Sc", "quadrupole_coupling_size_MHz": 5.63, "highest_NQR_line_MHz": 1.13}, "Sc2": {"Vzz_1e21_V_per_m2": -0.7, "asymmetry": 0.48, "isotope": "45Sc", "quadrupole_coupling_size_MHz": 3.73, "highest_NQR_line_MHz": 0.781}, "In": {"Vzz_1e21_V_per_m2": -10.5, "asymmetry": 0.5, "isotope": "115In", "quadrupole_coupling_size_MHz": 195, "highest_NQR_line_MHz": 31.9}, "Al1": {"Vzz_1e21_V_per_m2": -2.54, "asymmetry": 0.11, "Vzz_axis": "at 47° to its shortest bond (to Sc)", "isotope": "27Al", "quadrupole_coupling_size_MHz": 9.0, "highest_NQR_line_MHz": 2.69}, "Al2": {"Vzz_1e21_V_per_m2": 0.88, "asymmetry": 0.89, "Vzz_axis": "along b (towards a neighbouring Al)", "isotope": "27Al", "quadrupole_coupling_size_MHz": 3.13, "highest_NQR_line_MHz": 0.843}, "Al3": {"Vzz_1e21_V_per_m2": 1.2, "asymmetry": 0.66, "Vzz_axis": "along b (towards a neighbouring Al)", "isotope": "27Al", "quadrupole_coupling_size_MHz": 4.25, "highest_NQR_line_MHz": 1.19}}}, "structure": {"cell": {"a": 9.908, "b": 6.269, "c": 5.163}, "sites": [["Sc", "4g", 0, 0.2554, 0], ["Sc", "4k", 0.25, 0.2548, 0.3736], ["In", "2c", 0, 0, 0.5], ["Al", "2d", 0, 0.5, 0.5], ["Al", "2e", 0.25, 0, 0.8678], ["Al", "2f", 0.25, 0.5, 0.8593]], "relaxed_in": "r²SCAN", "starting_structure": "a calculated one from the Alexandria database"}, "ground_state": {"method": "r²SCAN", "program": "dft", "energy_above_hull_meV_per_atom": 28, "magnetic_order": "antiferromagnetic"}, "notes_on_the_results": {"notes": ["By Löwdin's projections, Al1's p orbital along the axis of Vzz holds 1.00 electrons, and the two across it 0.75 each on average; Al2's p orbital along the axis of Vzz holds 0.79 electrons, and the two across it 0.86 each on average; Al3's p orbital along the axis of Vzz holds 0.78 electrons, and the two across it 0.88 each on average. These counts move charge from anions to cations, so they compare only between sites with like neighbours, and to about 0.03 electron. In our tests such counts followed large changes of a gradient, but not always those of about 10%.", "At Sc1, Sc2 and In, a coarser mesh of k-points may change the gradient by up to a quarter, or by 0.04 × 10²¹ V/m² where it is small.", "Where the asymmetry is near 1, Vzz's sign and axis say little.", "The remaining notes are on the crystal's structure and ground state.", "DFT often gives a metal weak moments that the real one lacks, so this one's may not be real."]}, "run_times": {"this_property": ["r²SCAN single point with electric field gradients, 2 runs (16 atoms, spin-polarised): 56 s (288 k-points) and 1.9 min (600 k-points) on 16 vCPUs (AMD EPYC).", "r²SCAN single point (16 atoms, 288 k-points, spin-polarised): 68 s on 16 vCPUs (AMD EPYC).", "Together these used 64 vCPU-minutes."]}}